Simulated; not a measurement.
{"formula": "CdInPuCl6", "space_group": "P-31c", "property": "effective masses", "method": {"name": "r²SCAN+rVV10 without spin–orbit coupling or phonons, as the bare bands' conductivity masses, averaged over each edge's carriers at 300 K", "program": "The DFT code and BoltzTraP2 26.3.1"}, "notes": ["A carrier's mass is the harmonic mean over directions.", "The distance to the next band is the least at one k-point, among the states within 0.1 eV of the edge.", "The masses are averaged over magnetic domains.", "A density-of-states mass is that of one band with both spins which would hold as many carriers.", "The moments are held in their order, which a real crystal may have lost at 300 K. Another order, even of nearly the same energy, can halve or double a heavy mass.", "Values are capped at 50 mₑ. A heavier mass is only rough, and the interpolation's noise can make it far too light.", "In reality an actinide's 5f bands are much changed by spin–orbit coupling and by correlation, which are left out, so the figures for any edge that is made of them are only a rough guide.", "The remaining notes are on the crystal's structure and ground state.", "A partly filled 5f shell has several states in r²SCAN, and a calculation can end in one that is up to 0.1 eV per atom above the lowest, with another gap and another ranking of the magnetic orders.", "r²SCAN puts the filled 5f levels of plutonium too high and the empty ones too low, so the real gap may be much wider than r²SCAN's, as it was by 1.5 to 2 eV in our tests of three dioxides.", "With spin–orbit coupling a gap in r²SCAN+rVV10 is usually too narrow, so it needn't be nearer the real one than the gap without.", "r²SCAN+rVV10 can choose the wrong magnetic order, or give one to a crystal that really has none."], "caution": "Some of these results are doubtful; see the notes after them.", "structure": {"cell": {"a": 6.992, "c": 13.058}, "sites": [["Cd", "2c", "1/3", "2/3", 0.25], ["In", "2b", 0, 0, 0], ["Pu", "2d", "2/3", "1/3", 0.25], ["Cl", "12i", 0.0104, 0.3756, 0.1338]], "relaxed_in": "r²SCAN+rVV10", "starting_structure": "a calculated one from the Alexandria database"}, "values": {"electron_mass_mₑ": "over 50", "electron_masses_by_direction_mₑ": {"in the ab plane": "over 50", "along c": "over 50"}, "electron_density_of_states_mass_mₑ": 15, "effective_density_of_conduction_states_at_300_K_per_cm3": 1.4e+21, "conduction_bottom_at": "M", "distance_to_the_next_conduction_band_of_its_spin_eV": 0.0, "distance_to_the_conduction_bottom_of_the_other_spin_eV": 1.48, "hole_mass_mₑ": "over 50", "hole_masses_by_direction_mₑ": {"in the ab plane": "over 50", "along c": "over 50"}, "hole_density_of_states_mass_mₑ": 21, "effective_density_of_valence_states_at_300_K_per_cm3": 2.5e+21, "valence_top_at": "Γ", "distance_to_the_next_valence_band_of_its_spin_eV": 0.0, "distance_to_the_valence_top_of_the_other_spin_eV": 0.69}, "ground_state": {"method": "r²SCAN+rVV10", "program": "dft", "energy_above_hull_meV_per_atom": 67, "magnetic_order": "ferromagnetic", "kind_of_order_is_decided_in_this_method": false}, "notes_on_the_results": {"notes": ["Electrons, whose edge lies at M: 94 mₑ in the ab plane and 140 along c, with a harmonic mean of 100. Their density-of-states mass, that of one band with both spins which would hold as many carriers as all their valleys do, is 14.9 mₑ. At the edge's own wavevector, the next band of its spin lies 0.04 eV higher. Among the states within 0.1 eV of the edge, that vertical distance falls to zero. The other spin's edge lies about 1.48 eV higher.", "The valence band comes within 0.02 eV of its top at M too.", "Holes, whose edge lies at Γ: 1300 mₑ in the ab plane and 740 along c, with a harmonic mean of 1000. Their band comes within 0.02 eV of that edge at M, where the gap counts as direct. Their density-of-states mass, that of one band with both spins which would hold as many carriers as all their valleys do, is 21.3 mₑ. At the edge's own wavevector, the next band of its spin lies 0.02 eV lower. Among the states within 0.1 eV of the edge, that vertical distance falls to zero. The other spin's edge lies about 0.69 eV lower.", "HSE06 puts the valence top at H, so the holes' masses may differ from these.", "The gap of these bands, 1.10 eV, is well under HSE06's, 3.08, so their edges may be other states than the real ones, or have other shapes.", "The interpolation failed our checks on a uniform k-mesh of 108 points, so these masses are from one of 288, with any finer points near the band edges.", "A check of the slopes at some points suggests that the interpolation makes the electrons about 10% too heavy.", "A check of the slopes at some points suggests that the interpolation makes the holes about 10% too heavy.", "The remaining notes are on the crystal's structure and ground state.", "The ground state's moments on plutonium are the spins alone, without the orbital moments that spin–orbit coupling brings. The real moments on plutonium, and their order, may be quite different, or they may vanish.", "The magnetic order is undecided, since the lowest states are too close to rank with confidence.", "A distortion to a lower symmetry strains the crystal by up to 0.4% and shifts atoms by up to 0.03 Å, which is averaged out in the structure that is given."], "on_the_method": {"known_error": "We have no test on magnets or on bands as narrow as its electrons' and holes', whose masses depend strongly on the functional, and whose real carriers often hop as small polarons."}}, "run_times": {"this_property": ["r²SCAN+rVV10 single point with band energies, 8 runs (18 atoms, 75 k-points, spin-polarised): from 1.8 min (bands at 34 k-points) to 7.8 min (bands at 320 k-points) on 16 vCPUs (Intel Xeon), summing to 37 min.", "BoltzTraP2, band interpolation and Boltzmann transport, 2 runs (18 atoms, 10 bands): 3 s (171 irreducible k-points) and 4 s (34 irreducible k-points) on 4 vCPUs (AMD EPYC).", "Together these used 9.9 vCPU-hours."]}}